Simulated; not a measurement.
{"formula": "NbNi15Cu4", "space_group": "P4/mmm", "property": "relaxed structure and formation energy", "method": {"name": "r²SCAN", "program": "dft", "known_error": "On magnetic metals in our tests, it missed measured formation enthalpies by 0.08 eV per atom and volumes by 2% on average. Its competing phases and elements may have used any of our builds. Put on one zero, their energies agreed within 0.13 meV per atom in nine of ten, but about one magnetic run in fifty ended in another state."}, "notes": ["A learned potential took the relaxation's first steps, and DFT finished it. No distortion of lower symmetry was looked for, except any that an order of spins or orbitals brings, so the crystal may be unstable against one.", "The hull is built from a list of measured and predicted phases of these elements, in the same method. Most of those were relaxed by a learned potential and then loosely by DFT, which in a few left the potential's cell as it was.", "In our tests the cohesive energies of 22 transition metals missed by 0.4 eV per atom on average, and a compound carries its elements' errors in proportion.", "The states at the Fermi level are averaged over about 0.1 eV.", "A label such as Ni1 counts that element's sites, in the structure's order.", "The formation energy is relative to bcc Nb, ferromagnetic fcc Ni and fcc Cu.", "Our list of phases has no other structure of this formula, so none was compared.", "r²SCAN can give a metal moments that are too large, or that the real one lacks, and can choose the wrong order."], "caution": "Some of these results are doubtful; see the notes after them.", "structure": {"cell": {"a": 3.546, "c": 17.453}, "sites": [["Nb", "1a", 0, 0, 0], ["Ni", "1c", 0.5, 0.5, 0], ["Ni", "2e", 0, 0.5, 0.5], ["Ni", "2h", 0.5, 0.5, 0.2048], ["Ni", "2h", 0.5, 0.5, 0.4018], ["Ni", "4i", 0, 0.5, 0.1054], ["Ni", "4i", 0, 0.5, 0.3034], ["Cu", "2g", 0, 0, 0.2057], ["Cu", "2g", 0, 0, 0.4017]], "relaxed_in": "r²SCAN", "before_relaxation": {"source": "a calculated one from the Alexandria database", "space_group": "P4/mmm", "cell": {"a": 3.588, "c": 17.677}, "sites": [["Nb", "1a", 0, 0, 0], ["Ni", "1c", 0.5, 0.5, 0], ["Ni", "2e", 0, 0.5, 0.5], ["Ni", "2h", 0.5, 0.5, 0.2046], ["Ni", "2h", 0.5, 0.5, 0.4017], ["Ni", "4i", 0, 0.5, 0.1049], ["Ni", "4i", 0, 0.5, 0.3032], ["Cu", "2g", 0, 0, 0.2052], ["Cu", "2g", 0, 0, 0.4016]]}}, "values": {"formation_energy_eV_per_atom": -0.009, "energy_above_hull_meV_per_atom": 47, "cohesive_energy_eV_per_atom": 4.6, "band_gap_eV": 0.0, "states_at_fermi_level_per_eV_per_atom": 0.74, "unenhanced_sommerfeld_coefficient_mJ_per_K2_per_mol_of_atoms": 1.75, "density_g_per_cm3": 9.29, "volume_Å3_per_atom": 10.97, "magnetic_order": "ferromagnetic", "kind_of_order_is_decided_in_this_method": false, "net_moment_μB_per_formula_unit": 6.36, "dimensions_of_bonding": 3, "is_polar": false, "nearest_neighbours_Å": {"Ni–Cu": 2.46, "Ni–Ni": 2.47, "Nb–Ni": 2.51}, "neighbours": {"Nb": "12 Ni (4 at 2.51 and 8 at 2.55 Å) [cuboctahedron]", "Ni1": "4 Nb at 2.51 Å and 8 Ni at 2.55 Å [cuboctahedron]", "Ni2, Ni3 and Ni4": "8 Ni at 2.47 to 2.51 Å and 4 Cu at 2.47 to 2.51 Å [cuboctahedron]", "Ni5": "8 Ni (2 at 2.48, 4 at 2.51 and 2 at 2.55 Å), 2 Cu at 2.49 Å and 2 Nb at 2.55 Å [cuboctahedron]", "Ni6": "4 Cu (2 at 2.46 and 2 at 2.47 Å) and 8 Ni (4 at 2.47 and 4 at 2.51 Å) [cuboctahedron]", "Cu1 and Cu2": "12 Ni at 2.46 to 2.51 Å [cuboctahedron]"}, "shortest_distances_of_other_pairs_Å": {"Cu–Cu": 3.42, "Nb–Nb": 3.55, "Nb–Cu": 3.59}, "lowest_mixture_of_other_formulas": [{"formula": "Ni", "share_of_atoms": 0.6}, {"formula": "NbNi3", "space_group": "Pmmn", "share_of_atoms": 0.2, "formation_energy_eV_per_atom": -0.281, "structure_is_from": "the Materials Project"}, {"formula": "Cu", "share_of_atoms": 0.2}], "energy_above_that_mixture_meV_per_atom": 47}, "notes_on_the_results": {"notes": ["The magnetic order is undecided, since the lowest states are too close to rank with confidence."]}, "run_times": {"relaxation_and_ground_state": ["The learned potential PET-OMat, first guess at the structure, which DFT may not use (20 atoms): 9 s on 4 vCPUs (Intel Xeon).", "r²SCAN single point, 11 runs (20 atoms): from 20 s (144 k-points, light settings) to 67 s (144 k-points, spin-polarised, light settings) on 4 vCPUs (Intel Xeon), summing to 8.6 min.", "r²SCAN single point, 17 runs (spin-polarised): from 15 s (20 atoms, 196 k-points, light settings) to 3.9 min (40 atoms, 484 k-points) on 16 vCPUs, summing to 24 min.", "r²SCAN relaxation, 2 runs (20 atoms, spin-polarised): 45 s (256 k-points, 5 steps) and 1.8 min (1,014 k-points, 4 steps) on 16 vCPUs (Intel Xeon).", "r²SCAN single point, 8 runs (spin-polarised, light settings): from 2.1 min (40 atoms, 72 k-points) to 8.3 min (40 atoms, 81 k-points) on 16 vCPUs (Intel Xeon), summing to 41 min.", "r²SCAN single point, 6 runs (40 atoms, spin-polarised, light settings): from 9.2 min to 33 min (both of those: 81 k-points) on 32 vCPUs, summing to 2.8 h.", "r²SCAN single point, with its SCF unconverged, 4 runs (40 atoms, spin-polarised, light settings): from 14 min to 18 min (both of those: 81 k-points) on 16 vCPUs (Intel Xeon), summing to 61 min.", "r²SCAN single point with band energies (20 atoms, 968 k-points, bands at 130 k-points, spin-polarised): 2.2 min on 16 vCPUs (Intel Xeon).", "Together these used 125 vCPU-hours."]}}